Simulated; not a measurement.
{"step": "Ni(CH2CHCH2)* → Ni(CH2CCH2)* + H*", "covered_by": "SiCl*, 9 in the cell, or 8.6 a nm²", "face": "δ-Ni₂Si(100)", "about": "Part of a network of reactions for the thermal atomic layer deposition of Ni2Si on itself. The slab was cut from the crystal at rev-vdW-DF2's lattice (a = 5.016, b = 3.715, c = 7.040 Å), and is 6.9 Å thick, with its lowest 44% of atoms held and Ni outermost. In rev-vdW-DF2 it had the lowest surface energy, by only 1 to 3%, of 57 endings of 9 low-index faces that aren't polar, each in its smallest cell, at chemical potentials midway between those of the film's equilibria with its two neighbouring solids. In rev-vdW-DF2's tests of this slab with Cl, CO and an adatom, a finer k-mesh than the energies' moved an energy of adsorption by up to 0.007 eV (0.5%), a wider cell (where the site was the same) by 0.009 eV (0.7%), and more held layers by 0.07 eV (5.0%), where the percentages are of those energies' mean size. The film is taken to be this form of the crystal, though it may grow in another, or be amorphous.", "method": "Plane-wave PAW DFT in our DFT code. rev-vdW-DF2 made the structures and vibrations, from starts that learned potentials proposed, and r²SCAN+rVV10, optB88-vdW and RPBE are single points on those structures. optB88-vdW is close kin to rev-vdW-DF2, so their agreement shows little. RPBE has no dispersion, so it binds large fragments too weakly, to the slab and to each other. A star marks what is adsorbed. Energies are electronic, with no zero-point energy unless they say so. PET-MAD ran with D3 dispersion. The slab is Ni48Si24, with its lowest 32 atoms held, in a cell of 1.05 nm² by 25 Å, with a dipole correction. Its k-mesh is 2×2 shifted for structures and 3×3 for energies, which are extrapolated from a Gaussian smearing of 0.2 eV. Each energy had a search for lower electronic states. rev-vdW-DF2's also tested for a magnet, and the other methods have spin only where it found one. In a bond or a structure the slab's atoms are marked (s) and the layer's (l), and z is from the slab's highest atom under the layer alone. Atoms count as bonded within 1.22 times the sum of their covalent radii plus 0.1 Å, and hollows of different stacking aren't told apart. Wavenumbers are with the slab held still, so by the reduced mass the stretch of a bond to one of its atoms is too low, by up to about half where that atom is much the lighter. The layer is held still too, so the stretch of a heavy atom's bond to one of its light atoms can be several times too low. The layer's copies are spectators, and whatever the equation names is added to them. Every structure has that same count, which stay whole on the slab but are arranged anew, and its energy is taken against the layer alone, as its own search arranged it, which needn't be the lowest way. What is added can squeeze the spectators into the rest of a small cell, which can cost more than on a wide face at this coverage. Only a metal atom that is added, bare or in a complex, may bond to spectators, and not if one of its ligands is their like. Any other bond to one counts as another species, and so as another step. Whether such a layer would form, or last at a process's temperature, isn't tested here. Each reactant and product is at its lowest found, in a cell of its own with the whole layer.", "the_layer_alone_in_rev-vdW-DF2": {"copies_by_their_bonds": {"Si to 2 Ni": 5, "Si to 3 Ni": 2, "Si to 3 Ni and 1 Si": 1, "Si to 4 Ni and 3 Si": 1}, "contacts_of_bonding_length_between_copies": {"Cl–Si": 1, "Si–Si": 6}}, "search": "The learned potential PET-MAD began 18 scans and 40 guesses with the bonds half made, tried tops in 112 further arrangements of the spectators, and refined the lowest. DFT tried 1 of its lowest paths, and a lower one may exist. Moves between sites, of the spectators too, are taken to be faster than the step.", "known_errors": ["Against 15 barriers of small molecules on Ru, Rh, Ir and NiAl, derived from measurements (three are those of functionals that match molecular beams, one of them RPBE), the mean absolute error was 0.41 eV (46% of the mean size) in rev-vdW-DF2, 0.50 (55%) in r²SCAN+rVV10, 0.35 (39%) in optB88-vdW and 0.16 (18%) in RPBE. On average rev-vdW-DF2 put the 7 from the gas 0.56 eV (77%) too low, the 5 splittings on the surface 0.29 eV (31%) too low and the 3 recombinations 0.28 eV (22%) too high. In rev-vdW-DF2, 29 differences between them of over 0.2 eV (0.87 on average) were 58% off, and 86% had the right sign. So rev-vdW-DF2 missed our pass mark (0.2 eV and 25%, with differences under 50% off and 85% right in sign). RPBE met it. Trends between faces are barely tested. No measured case had a halogen, a precursor or a large ligand, or was on Mo or a silicide.", "In all 26 whole reactions that were checked against tabulated enthalpies (of metal halides, carbonyls and RuO₄), all four methods put the way from the gaseous precursor to the film too far uphill, by a mean 1.6 to 1.9 eV a molecule (47% to 57% of the mean size). Their spread doesn't show this error, and how it's shared among the steps is unknown.", "That check is of clean faces. Among spectators only two values were checked, water's binding among O on Ru and CO's barrier to burning among O on Rh (with 0.44 of a layer, against the measured 0.5), and the mean absolute error was 0.18 eV (20% of the mean size) in rev-vdW-DF2, 0.33 (37%) in r²SCAN+rVV10, 0.18 (21%) in optB88-vdW and 0.27 (30%) in RPBE. These are too few for a pass.", "A lower arrangement may exist. A fragment that is no step's reactant has seldom had such a start.", "Of 161 random states and tops on covered faces, a search twice as long from another seed found one lower by over 0.1 eV for 29 (18%), by 1.12 eV at most, and only a higher one for 25. It found one for 1 of the 2 that had none.", "In 14 random cases with no spin in the narrower cells, VASP's r²SCAN+rVV10 gave the saddles' heights over their two ends within 0.008 eV of this program's on average (1.0% of their mean size), and 0.04 eV at worst."], "outcome": "On the lowest proposed path DFT found no saddle, and its products relaxed straight back to the reactants. The path may rise further, so the barrier is a lower bound for it. The top is no stationary point: DFT relaxed it with its reacting coordinates held where PET-MAD's path was highest, and with springs on any other bond within the adsorbate that was about to part.", "top_above_the_reactants_eV": {"covered": {"optB88-vdW": 3.46, "RPBE": 4.26}, "clean": {"rev-vdW-DF2": 1.03, "r²SCAN+rVV10": 1.09, "optB88-vdW": 1.0, "RPBE": 1.07}}, "top_above_the_products_eV": {"covered": {"r²SCAN+rVV10": 1.47, "optB88-vdW": 1.91, "RPBE": 2.75}, "clean": {"rev-vdW-DF2": 0.38, "r²SCAN+rVV10": 0.43, "optB88-vdW": 0.25, "RPBE": 0.36}}, "reaction_energy_eV": {"covered": {"rev-vdW-DF2": 1.55, "r²SCAN+rVV10": 1.46, "optB88-vdW": 1.55, "RPBE": 1.51, "range": "0.09 eV, 6% of their mean size (0.09 eV without RPBE)", "signs": "agree"}, "clean": {"rev-vdW-DF2": 0.65, "r²SCAN+rVV10": 0.66, "optB88-vdW": 0.75, "RPBE": 0.71}}, "rates": {"about": "By transition-state theory, at kT/h over the highest in free energy of the top and the two sides, with no tunnelling, diffusion or count of equivalent paths. Where two fragments meet, a constant is per site, and is to be multiplied by both coverages. The adsorbate's atoms vibrate harmonically on a rigid slab, with imaginary modes and those under 50 cm⁻¹ raised to that, which understates the entropy of what is loosely bound. They leave out the layer's own vibrations and the entropy of its arrangements.", "°C": [200, 300, 400], "forward": {"rev-vdW-DF2_zero_point_change_to_the_top_eV": -0.21, "rev-vdW-DF2_prefactor_over_the_top_at_300_°C_per_s": "4.4e+11", "log10_rate_constant_per_s": {"rev-vdW-DF2": [-17.5, -12.3, -8.7], "r²SCAN+rVV10": [-17.4, -12.3, -8.7], "optB88-vdW": [-23.0, -17.0, -12.7], "RPBE": [-31.6, -24.1, -18.7], "range": [14.2, 11.8, 10.0], "range_without_RPBE": [5.6, 4.7, 4.0]}}, "backward": {"rev-vdW-DF2_zero_point_change_to_the_top_eV": -0.01, "rev-vdW-DF2_prefactor_over_the_top_at_300_°C_per_s": "6.7e+10", "log10_rate_constant_per_s": {"rev-vdW-DF2": [-3.8, -1.3, 0.5], "r²SCAN+rVV10": [-4.7, -2.0, -0.1], "optB88-vdW": [-9.4, -5.9, -3.4], "RPBE": [-18.3, -13.3, -9.7], "range": [14.5, 12.0, 10.2], "range_without_RPBE": [5.6, 4.6, 3.9]}}}, "in_rev-vdW-DF2": {"apart": {"Ni(CH2CHCH2)*": "it lies clear of the slab; Ni to a spectator's Cl (×2)", "Ni(CH2CCH2)*": "it lies clear of the slab; Ni to a spectator's Cl (×3)", "H*": "H to 1 Ni and 1 Si"}, "along_the_path": {"before": {"eV_against_the_top_on_the_structures_mesh": -0.41, "parting_C5–H6_Å": 1.14, "bonded": "Ni to 3 Ni and 2 Si; C to 1 Ni (×2); H to 1 Ni; Ni to a spectator's Si; Ni to a spectator's Cl"}, "top": {"eV_against_the_top_on_the_structures_mesh": 0.0, "parting_C5–H6_Å": 1.59, "bonded": "Ni to 3 Ni and 2 Si; C to 1 Ni (×2); H to 2 Ni; Ni to a spectator's Si; Ni to a spectator's Cl"}}, "at_the_top": {"bonds_to_the_slab_Å": {"Ni1–Si(s)": [2.36, 2.43], "Ni1–Ni(s)": [2.47, 2.53, 2.54], "C5–Ni(s)": [2.01], "H6–Ni(s)": [1.63, 1.79], "C7–Ni(s)": [2.11]}, "own_bonds_Å": {"C2–H3": 1.09, "C2–H4": 1.09, "Ni1–C5": 2.15, "C2–C5": 1.36, "Ni1–C7": 2.0, "C5–C7": 1.49, "C7–H8": 1.1, "C7–H9": 1.11}, "bader_charge_e": -0.36, "bader_charges_e": {"Ni1": 0.0, "C2": 0.0, "H3": 0.07, "H4": 0.05, "C5": -0.26, "H6": -0.04, "C7": -0.28, "H8": 0.06, "H9": 0.03}, "work_function_eV": {"the_layer_alone": 5.38, "with_it": 5.29}, "wavenumbers_cm-1": "635i 155 171 210 234 253 286 294 435 489 537 603 606 726 877 895 972 1020 1089 1312 1343 1378 1492 2778 3019 3029 3161", "to_the_nearest_spectators_Å": ["Ni1–Si(l) 2.22", "Ni1–Cl(l) 2.28", "H9–Si(l) 2.45", "H3–Cl(l) 2.48"], "structure_Å": "Ni1 0.00 0.00 0.67; C2 2.35 0.41 2.87; H3 3.27 -0.16 3.02; H4 1.91 0.86 3.76; C5 1.81 0.63 1.64; H6 3.00 1.03 0.67; C7 0.73 1.65 1.53; H8 0.22 1.84 2.49; H9 1.15 2.61 1.16; Ni(s) 0.36 0.40 -1.74; Si(s) -1.72 0.61 -0.83; Si(s) 0.70 -1.71 -0.90; Ni(s) -0.30 2.38 -0.16; Ni(s) 2.41 -0.31 -0.03; Ni(s) 3.93 1.76 -0.68; Si(l) -1.58 -1.55 0.58; Cl(l) -1.07 -0.68 2.57; Si(l) 3.28 3.67 0.61; Cl(l) 2.80 -2.59 3.01"}}, "notes": ["Ni(CH2CHCH2)* is bound differently on the clean face (Ni to 3 Ni and 2 Si; C to 1 Ni (×3)), so the two faces' values are of unlike states.", "Ni(CH2CCH2)* is bound differently on the clean face (Ni to 4 Ni and 2 Si; C to 1 Ni (×3); H to 1 Ni), so the two faces' values are of unlike states."], "notes_on_the_results": {"doubts": ["In rev-vdW-DF2 1 of 4 starts of H* didn't stay as they were. The lowest of those moved an atom of the surface by 1.8 Å, 0.22 eV above the given state."]}, "run_times": ["a search for a fragment's layers with the learned potential PET-MAD (100 atoms): 3,895 s on 16 vCPUs (AMD EPYC).", "anneals by molecular dynamics, and relaxations with a learned potential, and not DFT (90 atoms): 187 s on one shared H100.", "relaxations with a learned potential, and not DFT (90 atoms): 1 s on one shared H100.", "rev-vdW-DF2 relaxation of a slab in our DFT code, 5 runs (90 atoms): 80 to 193 s each on 16 vCPUs (AMD EPYC, Intel Xeon).", "rev-vdW-DF2 single point on a slab in our DFT code, with a search for lower electronic states, 3 runs (90 to 99 atoms): 52 to 400 s each on 16 vCPUs (AMD EPYC, Intel Xeon).", "a search for a fragment's poses with the learned potential PET-MAD (81 atoms): 751 s on 16 vCPUs (AMD EPYC).", "a search for a step's saddles with the learned potential PET-MAD, 2 runs (81 to 99 atoms): 1,116 to 2,415 s each on 16 vCPUs (AMD EPYC, Intel Xeon).", "a search for a fragment's poses among spectators with the learned potential PET-MAD (99 atoms): 537 s on 16 vCPUs (AMD EPYC).", "rev-vdW-DF2 search for a saddle and its ends in our DFT code, with the learned potential PET-MAD choosing the steps (99 atoms): 1,112 s on 16 vCPUs (AMD EPYC).", "r²SCAN+rVV10 single point on a slab in our DFT code, with a search for lower electronic states, 2 runs (90 to 99 atoms): 219 to 256 s each on 16 vCPUs (AMD EPYC).", "optB88-vdW single point on a slab in our DFT code, with a search for lower electronic states, 2 runs (90 to 99 atoms): 81 to 94 s each on 16 vCPUs (AMD EPYC).", "RPBE single point on a slab in our DFT code, with a search for lower electronic states, 2 runs (90 to 99 atoms): 50 to 62 s each on 16 vCPUs (AMD EPYC).", "rev-vdW-DF2 force constants of an adsorbate by finite differences in our DFT code, 2 runs (99 atoms): 404 to 1,507 s each on 16 vCPUs (AMD EPYC, Intel Xeon)."]}